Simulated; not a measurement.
{"material": "amorphous SiO₂/largely crystalline HfO₂ with an oxide layer of 50% Bi and 50% La", "family": "dipole layers between amorphous silica and largely crystalline hafnia", "design": {"dopant": "La", "codopant": "Bi", "share": 50}, "added_cations_1e14_per_cm2": {"Bi": 3.63, "La": 3.63}, "method": "Learned potentials made this structure. NEP89 quenched the two films, and PET-MAD relaxed them, and then, with every mass set to 25 u, melted the middle of the stack at 5000 K, held it at 3200 K for 4.5 ps, cooled it to 1400 K in 9 ps and then to 100 K, and relaxed it. r²SCAN at 500 eV (PAW, Γ point, dipole correction) then relaxed it for up to 12 steps, towards 0.12 eV/Å. Atoms tagged 0 stayed where the potentials put them, and those tagged 2 moved as one body. The undoped stacks' and crystalline oxides' values were calculated beforehand in the DFT code, with the same PAW files. A threshold shift is the vacuum step of a blank, which is the same stack with a layer of HfO₂, less this stack's.", "check_against_measurements": "This method missed its check: for six elements, differences between mean shifts were 0.32 V off, where 0.25 was allowed and predicting no change gives 0.44. That supports a large change's direction, and not its size. The other quantities are unchecked. No measured shift was compared for Bi.", "limits": "There is no silicon channel, gate metal or fixed charge, and the layer was put at the interface by hand. The potentials have no explicit long-range electrostatics. PET-MAD's energies favour large dipoles more than r²SCAN's do, so it probably exaggerates differences between layers. The slab's free faces can set its gap. The melt's height is fixed by an assumed volume for each oxide, which the added thickness mostly repeats.", "note": "This is one small glass. Its step scatters from glass to glass by 0.6 to 1.2 V, depending on the layer, so only the mean of many is a prediction. A state's shares are as the DFT code divides it among the atoms, and another division would give other shares.", "zero_of_the_shifts": "The blank only adds HfO₂ to HfO₂, which should shift nothing, yet its vacuum step lies 0.26 ± 0.05 V from that of the stack with no layer, for an unknown cause. So the zero of these shifts is unsure by about that much, and those from the blank were mostly more negative than the measured ones.", "threshold_shift_of_all_cells_V": {"mean": -0.727, "standard_error": 0.077, "cells": 128, "mean_from_the_stack_with_no_layer": -0.463}, "r2SCAN": {"vacuum_step_hafnia_less_silica_eV": -0.231, "slab_gap_eV": 3.1, "highest_filled_state_shares": {"O": 0.77, "Si": 0.0, "Hf": 0.02, "La": 0.03, "Bi": 0.18}, "lowest_empty_state_shares": {"O": 0.46, "Si": 0.01, "Hf": 0.03, "La": 0.05, "Bi": 0.45}, "threshold_shift_V": -1.354, "largest_force_left_eV_per_angstrom": 0.078, "dopants": {"Bi": {"effective_coordination_number": 4.1, "oxygen_bond_angstrom": 2.224, "share_of_its_oxygens_on_Si": 0.14, "share_of_its_oxygens_on_Hf": 0.64}, "La": {"effective_coordination_number": 4.63, "oxygen_bond_angstrom": 2.366, "share_of_its_oxygens_on_Si": 0.41, "share_of_its_oxygens_on_Hf": 0.53}}, "Si_O_Si_bridges": 44, "oxygens_on_one_Si": 8, "O_O_bonds": 0}, "structure_from_the_learned_potentials": {"cell_angstrom": [10.5, 10.5, 30.0], "elements": "O O Si O O O O Si O O O Si O O O Si O Si Si O O O O O O O Si O Si Si O O O Si O O Si O Si O Si O O O O Si O O Si O Si O O O O Si O O Si O O Si Si O O Si Si O Si Si O O O Hf O Hf O Hf Hf Hf Hf Hf O O O O O Hf O O O O O O O Hf O Hf O Hf O Hf O O Hf O Hf O Hf O O O Hf O O O O Hf O O O O O Hf O Hf Hf O O O Hf O Hf O O O O Hf O Hf O O O O O O O O O La O O La O Bi Bi O O O La La Bi O Bi", "tags": "01110110011110011111010011011001010100000110011000001100011110110000110111122212122222121112121122212221112212111122212212121121121111112222212111111111111111111111", "positions_angstrom": [[8.967, 6.445, 8.479], [9.82, 10.178, 12.728], [1.435, 1.879, 11.024], [3.347, 7.869, 11.985], [9.405, 0.626, 8.365], [8.238, 6.27, 12.713], [9.295, 4.94, 10.647], [9.169, 3.607, 6.61], [5.308, 5.463, 5.651], [2.931, 0.743, 15.914], [7.577, 8.937, 12.66], [7.302, 7.438, 12.083], [3.676, 5.347, 12.267], [7.286, 8.563, 8.243], [1.901, 3.538, 7.892], [0.706, 0.325, 13.238], [8.38, 0.197, 10.714], [2.011, 4.334, 9.265], [9.676, 10.44, 9.765], [2.753, 9.546, 10.018], [4.008, 9.13, 7.732], [3.596, 4.661, 9.409], [6.119, 5.39, 8.084], [0.86, 5.498, 9.152], [4.507, 10.26, 11.759], [5.85, 2.867, 14.007], [3.455, 10.267, 8.727], [7.554, 1.098, 13.03], [3.118, 9.399, 11.605], [6.698, 5.622, 6.532], [3.082, 10.198, 5.57], [0.517, 0.742, 10.308], [2.336, 0.606, 7.903], [8.277, 10.359, 12.3], [7.866, 4.524, 6.185], [0.936, 1.843, 12.594], [9.377, 0.523, 6.738], [7.292, 7.122, 6.176], [1.704, 3.716, 6.289], [3.676, 7.601, 5.436], [1.979, 0.696, 6.308], [1.949, 9.935, 12.621], [5.787, 7.053, 12.483], [3.804, 6.419, 7.616], [4.608, 0.813, 9.25], [2.346, 2.228, 16.378], [5.703, 2.096, 11.401], [8.884, 2.026, 6.286], [8.414, 7.812, 9.153], [9.402, 3.874, 8.195], [4.685, 5.792, 8.807], [0.396, 0.261, 6.161], [1.361, 3.422, 10.494], [2.074, 3.28, 15.165], [2.661, 4.949, 5.726], [9.754, 5.168, 9.1], [0.123, 4.007, 5.928], [9.919, 4.458, 13.287], [6.65, 2.457, 12.708], [4.878, 6.688, 10.129], [7.627, 7.455, 10.51], [7.172, 8.71, 6.609], [8.786, 4.798, 12.192], [3.035, 1.706, 11.056], [8.358, 9.813, 6.24], [4.127, 9.036, 6.115], [3.829, 6.07, 6.033], [2.122, 2.226, 5.733], [4.402, 6.641, 11.716], [4.549, 1.139, 10.865], [5.762, 9.239, 5.943], [9.688, 8.815, 9.509], [2.285, 4.083, 19.062], [4.069, 3.029, 19.268], [1.133, 6.067, 15.07], [3.972, 9.376, 23.029], [0.47, 5.495, 24.509], [2.219, 1.539, 24.132], [3.963, 8.37, 19.172], [7.467, 4.132, 23.039], [5.744, 5.732, 20.379], [2.22, 6.792, 24.137], [9.21, 5.542, 22.557], [7.472, 7.94, 24.564], [9.208, 0.291, 22.546], [0.47, 7.938, 24.56], [4.049, 9.609, 20.91], [0.469, 4.129, 23.034], [7.471, 9.661, 20.819], [0.505, 6.905, 20.621], [1.017, 2.046, 17.306], [5.722, 8.262, 22.748], [4.043, 1.741, 20.874], [2.218, 5.541, 22.554], [7.368, 6.947, 20.537], [0.448, 8.381, 19.192], [7.467, 2.687, 24.562], [7.469, 9.378, 23.029], [9.216, 3.016, 22.745], [9.163, 5.863, 20.435], [9.219, 8.262, 22.745], [0.468, 9.377, 23.031], [7.464, 0.245, 24.503], [5.658, 4.388, 18.814], [7.525, 8.502, 19.048], [0.421, 9.664, 20.922], [9.215, 1.541, 24.131], [5.718, 3.015, 22.748], [2.369, 0.467, 20.433], [5.721, 5.544, 22.556], [2.214, 9.387, 19.199], [2.171, 6.924, 18.633], [0.302, 3.299, 18.898], [3.858, 8.937, 17.103], [3.971, 0.242, 24.502], [2.221, 3.012, 22.742], [0.47, 2.685, 24.555], [9.351, 0.653, 20.468], [5.717, 0.292, 22.544], [3.97, 7.936, 24.56], [9.064, 4.463, 19.017], [2.22, 8.262, 22.745], [7.366, 4.404, 20.869], [5.721, 6.791, 24.142], [7.614, 9.247, 17.123], [7.487, 3.14, 19.036], [5.717, 1.538, 24.132], [7.55, 1.705, 20.624], [4.016, 4.399, 20.897], [0.461, 0.244, 24.502], [5.796, 0.579, 20.512], [9.199, 1.896, 18.729], [2.187, 5.664, 20.41], [5.622, 9.734, 18.966], [0.357, 4.67, 17.349], [5.802, 1.871, 18.829], [7.466, 5.495, 24.519], [9.218, 6.792, 24.141], [3.966, 2.684, 24.562], [3.97, 4.128, 23.036], [2.216, 0.289, 22.549], [0.428, 4.401, 20.817], [3.969, 5.494, 24.511], [3.991, 6.856, 20.493], [7.337, 5.945, 15.937], [9.195, 7.255, 18.836], [5.798, 7.245, 18.46], [0.589, 0.253, 14.829], [9.33, 9.806, 18.979], [1.794, 4.589, 13.353], [7.628, 3.665, 12.21], [3.335, 1.076, 18.656], [9.366, 0.307, 16.852], [4.467, 6.002, 15.89], [5.936, 7.506, 16.187], [2.32, 5.469, 16.778], [0.516, 9.088, 17.118], [7.654, 3.197, 16.951], [0.711, 1.671, 20.272], [9.39, 5.072, 15.743], [5.745, 4.026, 15.98], [2.055, 9.211, 15.738], [3.713, 2.966, 17.064], [4.815, 0.451, 17.196]]}, "structure_after_r2SCAN": {"cell_angstrom": [10.5, 10.5, 30.0], "elements": "O O Si O O O O Si O O O Si O O O Si O Si Si O O O O O O O Si O Si Si O O O Si O O Si O Si O Si O O O O Si O O Si O Si O O O O Si O O Si O O Si Si O O Si Si O Si Si O O O Hf O Hf O Hf Hf Hf Hf Hf O O O O O Hf O O O O O O O Hf O Hf O Hf O Hf O O Hf O Hf O Hf O O O Hf O O O O Hf O O O O O Hf O Hf Hf O O O Hf O Hf O O O O Hf O Hf O O O O O O O O O La O O La O Bi Bi O O O La La Bi O Bi", "tags": "01110110011110011111010011011001010100000110011000001100011110110000110111122212122222121112121122212221112212111122212212121121121111112222212111111111111111111111", "positions_angstrom": [[8.967, 6.445, 8.479], [9.897, 10.268, 13.016], [1.493, 1.858, 10.999], [3.391, 7.819, 11.948], [9.405, 0.626, 8.365], [8.228, 6.147, 12.686], [9.336, 4.921, 10.641], [9.169, 3.607, 6.61], [5.308, 5.463, 5.651], [3.626, 0.725, 15.718], [7.8, 8.837, 12.735], [7.398, 7.396, 12.098], [3.891, 5.293, 12.183], [7.286, 8.563, 8.243], [1.901, 3.538, 7.892], [0.888, 0.33, 13.262], [8.55, 0.133, 10.819], [2.011, 4.34, 9.261], [9.744, 10.417, 9.748], [2.775, 9.502, 9.984], [4.008, 9.13, 7.732], [3.593, 4.675, 9.405], [6.119, 5.39, 8.084], [0.86, 5.498, 9.152], [4.547, 10.223, 11.72], [6.001, 2.88, 13.986], [3.455, 10.267, 8.727], [7.528, 0.977, 13.055], [3.173, 9.345, 11.553], [6.698, 5.622, 6.532], [3.082, 10.198, 5.57], [0.592, 0.712, 10.274], [2.336, 0.606, 7.903], [8.405, 10.306, 12.403], [7.866, 4.524, 6.185], [1.021, 1.829, 12.568], [9.377, 0.523, 6.738], [7.292, 7.122, 6.176], [1.704, 3.716, 6.289], [3.676, 7.601, 5.436], [1.979, 0.696, 6.308], [1.983, 9.882, 12.512], [5.851, 7.148, 12.456], [3.804, 6.419, 7.616], [4.608, 0.813, 9.25], [3.046, 2.199, 16.213], [5.777, 2.064, 11.393], [8.884, 2.026, 6.286], [8.414, 7.812, 9.153], [9.402, 3.874, 8.195], [4.685, 5.792, 8.807], [0.396, 0.261, 6.161], [1.394, 3.397, 10.47], [2.66, 3.208, 15.009], [2.661, 4.949, 5.726], [9.754, 5.168, 9.1], [0.123, 4.007, 5.928], [10.11, 4.49, 13.26], [6.757, 2.395, 12.693], [4.932, 6.721, 10.087], [7.674, 7.474, 10.522], [7.172, 8.71, 6.609], [8.912, 4.729, 12.211], [3.095, 1.714, 11.063], [8.358, 9.813, 6.24], [4.127, 9.036, 6.115], [3.829, 6.07, 6.033], [2.122, 2.226, 5.733], [4.509, 6.652, 11.683], [4.602, 1.126, 10.868], [5.762, 9.239, 5.943], [9.72, 8.801, 9.446], [3.076, 4.021, 18.947], [4.844, 2.989, 19.103], [1.729, 6.035, 14.941], [4.776, 9.326, 22.849], [1.275, 5.445, 24.329], [3.024, 1.49, 23.952], [4.743, 8.331, 18.986], [8.272, 4.082, 22.859], [6.524, 5.688, 20.211], [3.025, 6.742, 23.957], [10.015, 5.493, 22.377], [8.277, 7.89, 24.384], [10.012, 0.242, 22.366], [1.274, 7.888, 24.38], [4.852, 9.562, 20.722], [1.274, 4.079, 22.854], [8.244, 9.609, 20.634], [1.295, 6.851, 20.449], [1.785, 1.972, 17.212], [6.527, 8.212, 22.568], [4.833, 1.701, 20.699], [3.023, 5.492, 22.374], [8.155, 6.892, 20.34], [1.24, 8.331, 19.026], [8.272, 2.637, 24.382], [8.274, 9.328, 22.849], [10.021, 2.966, 22.565], [9.958, 5.812, 20.251], [10.023, 8.212, 22.565], [1.273, 9.327, 22.85], [8.269, 0.195, 24.323], [6.428, 4.35, 18.636], [8.308, 8.442, 18.87], [1.216, 9.613, 20.75], [10.02, 1.492, 23.951], [6.522, 2.966, 22.568], [3.152, 0.417, 20.268], [6.526, 5.494, 22.375], [2.997, 9.347, 19.031], [2.953, 6.88, 18.47], [1.091, 3.236, 18.77], [4.574, 8.922, 16.901], [4.776, 0.192, 24.322], [3.026, 2.963, 22.562], [1.274, 2.636, 24.374], [10.13, 0.595, 20.307], [6.521, 0.243, 22.364], [4.775, 7.887, 24.379], [9.832, 4.433, 18.806], [3.024, 8.213, 22.565], [8.161, 4.35, 20.68], [6.526, 6.741, 23.962], [8.392, 9.17, 16.95], [8.262, 3.095, 18.899], [6.522, 1.488, 23.952], [8.321, 1.657, 20.461], [4.833, 4.356, 20.726], [1.266, 0.195, 24.322], [6.574, 0.527, 20.328], [9.961, 1.858, 18.586], [2.985, 5.624, 20.24], [6.39, 9.712, 18.751], [1.195, 4.596, 17.256], [6.59, 1.832, 18.63], [8.271, 5.446, 24.339], [10.023, 6.743, 23.961], [4.771, 2.635, 24.381], [4.774, 4.079, 22.856], [3.021, 0.24, 22.369], [1.193, 4.354, 20.642], [4.774, 5.445, 24.331], [4.78, 6.816, 20.31], [7.977, 5.978, 15.861], [9.988, 7.191, 18.643], [6.551, 7.235, 18.261], [1.12, 0.288, 14.829], [10.103, 9.731, 18.841], [2.052, 4.489, 13.257], [7.85, 3.498, 12.193], [4.115, 1.036, 18.484], [10.09, 0.246, 16.729], [5.173, 6.058, 15.738], [6.627, 7.568, 16.005], [3.029, 5.477, 16.576], [1.295, 9.005, 16.968], [8.428, 3.224, 16.774], [1.49, 1.608, 20.12], [9.956, 5.003, 15.913], [6.401, 4.076, 15.9], [2.784, 9.213, 15.56], [4.418, 2.93, 16.885], [5.544, 0.444, 17.011]]}, "run_times": ["melt and quench of 2 cells with the learned potential PET-MAD, 64 runs (164 atoms): 2,328 to 7,603 s each on 4 vCPUs (AMD EPYC, Intel Xeon).", "r²SCAN relaxation, 128 runs (164 atoms): 131 to 1,027 s each on 16 vCPUs (AMD EPYC, Intel Xeon).", "HSE06 single point, 4 runs (164 atoms): 417 to 1,067 s each on 16 vCPUs (AMD EPYC, Intel Xeon)."]}